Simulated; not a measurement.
{"property": "binding of a point defect to a dislocation", "host": "AlAs", "host_structure": "zinc-blende", "dislocation": "perfect 60° dislocation", "burgers_vector": "1/2⟨110⟩, 4.02 Å long", "line": "⟨110⟩", "glide_plane": "{111}", "core": "Al core", "form": "glide set, with a 5/7 ring and a single period (rings as seen along the line)", "defect": "interstitial Be", "series": ["Interstitials at the perfect 60° dislocation (Al core) in AlAs, by defect", "Interstitial Be at the dislocations of AlAs, by dislocation"], "definition": "The defect's energy in the perfect crystal less that at its best place found at the core, each over the same cell without it, so that a positive value means attraction. The defect is defined by the atoms added and removed, and may take any shape. The main value has the Fermi level at the middle of each method's own gap, and on each side the charge that HSE06 makes stable there, among those found. The cores' own bands keep their filling.", "cell": "A periodic cell of 576 atoms, 16.1 Å long along the line, has two straight dislocations of opposite sign. Each lies 20 Å from the nearest other, and the cell was strained to cancel its mean stress, except along the line. They were begun undissociated, and the cell is too small for widely split partials. The two cores are chemically unlike, and can carry opposite charges, which shifts each one's electrostatic potential. One dislocation takes the defect.", "method": "Plane-wave PAW DFT in our DFT code, at 0 K, with no vibrations or spin–orbit coupling. Every run has a cutoff of 330 eV (the middle of its fade, and below the program's default for many elements), with our DFT code's larger frozen core for As, and Gaussian smearing of 0.01 eV. r²SCAN relaxed the structures, at its own lattice. The values in HSE06 and a dielectric-dependent r²SCAN hybrid (12.1% exact exchange, which is 1/ε∞ in r²SCAN) are single points on those. Each supercell's energy follows our DFT code's search for lower electronic states, magnetic ones included. The reference is a perfect supercell of 576 atoms with the same length along the line. Forces are under 0.02 eV/Å, at the k-point (¼, ¼, ¼). Charged cells have Kumagai and Oba's correction, with r²SCAN's static permittivity (a mean of 10.3), and the two cells are aligned by the potential at the atoms farthest from the cores. A charge counts only where our own test finds its carriers bound to the defect, and not spread through the cell or along a core. A carrier that only a hybrid's own relaxation would trap is missed.", "search": "At the core the learned potential PET-MAD made 96 relaxations, from unlike hollows and other places and from random leaps. At each charge of the main search another learned potential relaxed 76 starts. In 240 more in all, the interstitial had changed places with a near atom. DFT relaxed 47 structures: the lowest of those, and at other charges its own lowest and some with a bond opened, and some for their likeness to the crystal's best. The perfect crystal was searched likewise, with 18 in DFT.", "known_errors": "This kind of calculation missed its small check against measurements. In Si, r²SCAN binds neutral O 44% and neutral B 90% more strongly than measured, and neutral Au 53% more weakly, though measurements average over sites. A weaker check of sites, mostly against images of nitride alloys, passed with 9 of 10: in eight cases in GaN, AlN and diamond (four from one experiment) r²SCAN puts the solute on the observed side of the core, as its size alone would, and in GaN it picks the dislocation that gathers more Al, but not the one that gathers more Mg. Binding energies in other hosts, and the charge levels, are unchecked. In 15 repeats, a cell with 1.8 times the atoms changed r²SCAN's binding by 0.025 eV (3%) on average, and by up to 0.08 eV (20%) for a charged dopant in GaAs. In 5, a longer line changed it by 0.016 eV (1%) on average. In 29 random cases, two searches from different seeds, one twice as wide and neither with exchanges of atoms, gave main values within 0.05 eV in 25. For a vacancy and an interstitial in SiC they differed by 0.6 and 0.7 eV (19 and 66%). In 6 cases the energy at some charge differed by over 0.1 eV, so the other charges and the levels are less sure. On 67 bindings in 14 semiconductors, r²SCAN in VASP differed by 0.024 eV (2%) on average, and at most by 0.18 eV (43%), for Cu in InP. That leaves out five in which VASP ended in another spin state, and those in which it gave no value. In 58 tests of r²SCAN, PBEsol and RPBE on small cells, these settings gave forces within 0.5% of those at 600 eV with the default cores.", "doubts": ["Some of these results are doubtful; see the notes after them."], "charge": {"at_the_core": 0, "in_the_perfect_crystal": 2}, "binding_energy_eV": {"r²SCAN": 1.26, "HSE06": 1.11, "dielectric-dependent r²SCAN hybrid": 1.1}, "by_charge": {"+2": {"r²SCAN at the core": "4 As + 5 Al at 2.34–2.91 Å, 0.0 μB", "r²SCAN in the perfect crystal": "4 As + 6 Al at 2.39–2.94 Å, 0.0 μB"}, "+1": {"r²SCAN at the core": "1 As + 4 Al at 2.17–2.60 Å, 1.0 μB", "r²SCAN in the perfect crystal": "3 As + 3 Al at 2.31–2.48 Å, 1.0 μB", "binding_eV": {"r²SCAN": 0.99, "HSE06": 0.93}}, "0": {"r²SCAN at the core": "3 As + 2 Al at 2.23–2.52 Å, 0.0 μB", "r²SCAN in the perfect crystal": "4 As + 1 Al at 2.17–2.49 Å, 0.0 μB", "binding_eV": {"r²SCAN": 1.98, "HSE06": 1.95}}, "−1": {"r²SCAN at the core": "3 As + 2 Al at 2.22–2.49 Å, 1.0 μB, but not stable while the clean core is neutral, so the core itself may hold these carriers", "r²SCAN in the perfect crystal": "3 As + 1 Al at 2.19–2.47 Å, 1.0 μB, and metastable, as freeing carriers to a band gains 0.28 eV"}, "−2": {"r²SCAN at the core": "3 As + 2 Al at 2.22–2.50 Å, 0.0 μB, but not stable while the clean core is neutral, so the core itself may hold these carriers", "r²SCAN in the perfect crystal": "3 As + 3 Al at 2.25–2.61 Å, 0.0 μB, and metastable, as freeing carriers to a band gains 0.64 eV"}}, "charge_levels": {"about": "Transitions between the charges that count, in eV above the perfect crystal's valence edge, so with no shallow, hydrogen-like ones. HSE06 has only the charges that r²SCAN makes stable, or nearly so, in or near its gap, at the core or in the crystal. The core's are given only within the window in which the clean core stays neutral, as judged by the clean array's bands and by opening or forming a bond to trap two carriers, with like trials of one.", "r²SCAN": {"crystal's_gap": 1.81, "in_the_perfect_crystal": {"+2/0": 1.27}, "window": [0.4, 1.21], "at_the_core": "none found", "binding_eV_with_the_Fermi_level_at_the_window's_ends": [0.25, 1.9]}, "HSE06": {"crystal's_gap": 2.09, "in_the_perfect_crystal": {"+2/0": 1.46}, "window": [0.43, 1.48], "at_the_core": {"+2/0": 0.55}, "binding_eV_with_the_Fermi_level_at_the_window's_ends": [1.98]}}, "by_place": {"about": "r²SCAN's binding at each unlike place that it relaxed, with the charge +2 there and in the perfect crystal. It leaves out 1 where the defect didn't hold that charge or the other dislocation changed, which may be lower.", "columns": ["x from the core's middle (Å)", "y", "the clean site's volume (% over the crystal's)", "nearest atoms", "binding (eV)"], "rows": [[2.9, 5.6, -4.8, "4 As + 5 Al at 2.34–2.91 Å"], [7.1, 2.2, -1.9, "4 As + 2 Al at 2.31–2.75 Å"], [3.7, 2.3, -3.0, "4 As + 2 Al at 2.31–2.78 Å"], [-0.5, 5.6, -4.6, "4 As + 3 Al at 2.33–2.89 Å", 0.0], [2.4, 0.9, 2.5, "3 As + 2 Al at 2.21–2.52 Å"], [-0.4, 1.5, 0.4, "3 Al + 3 As at 2.33–2.80 Å"], [4.8, -4.4, 2.4, "4 As + 4 Al at 2.40–2.98 Å"], [1.1, -0.4, 8.1, "2 As + 5 Al at 2.31–2.80 Å"], [-0.3, 1.0, 1.1, "2 As + 2 Al at 2.15–2.61 Å"], [0.6, -4.4, 9.4, "3 As + 3 Al at 2.28–2.80 Å"]]}, "structures_in_r²SCAN": {"about": "Of the main states. Atoms are given in Å from the guest, with z along the line, and at the core y normal to {111}. The crystal's nearest neighbours are 2.46 Å apart. An interstitial's clean site is the six nearest atoms of the clean cell. A Löwdin charge depends on its basis, and suits only a comparison of the two places.", "clean_core": {"period_ang": 4.02, "in_8.03_ang_of_line": {"rings_of_3_4_5_or_7_atoms": {"5": 2, "7": 6}, "atoms_without_their_four_usual_neighbours": {"Al bonded to 1 Al and 2 As": 2, "Al bonded to 1 Al and 3 As": 2}}, "shortest_and_longest_bonds_ang": {"Al–As": [2.38, 2.64], "Al–Al": [2.53, 2.53]}, "least_and_greatest_bond_angle_deg": [92, 141]}, "at_the_core": {"ang_from_the_core's_middle": 2.7, "side": "the extra half-plane's (compressed)", "clean_site's_Voronoi_volume_percent_over_the_crystal's": 2.5, "electron's_potential_energy_at_the_clean_site_over_the_far_atoms'_eV": 0.01, "nearest_atoms": "3 As + 2 Al at 2.23–2.52 Å", "host_atoms_that_moved_over_0.3_bonds": 1, "Lowdin_charge_e": 1.41, "moment_added_to_the_cell_muB": 0.0, "atoms": ["Be 0.00 0.00 0.00", "As 0.25 2.20 0.22", "As 0.68 -1.11 1.84", "As 0.33 -1.07 -1.97", "Al -1.75 -0.10 1.67", "Al -2.34 0.03 -0.93", "Al 2.89 -0.28 -2.07", "Al 3.09 -0.29 1.90", "Al -0.73 3.17 -1.77", "Al -0.06 -3.54 1.69", "Al 2.53 3.02 0.09", "Al -0.76 3.17 2.26", "Al -0.22 -0.12 3.99", "As -2.95 2.28 -1.59", "Al -0.36 -0.05 -4.08", "Al -0.15 -3.53 -2.29", "As 4.04 -1.20 -0.14"]}, "in_the_perfect_crystal": {"nearest_atoms": "4 As + 6 Al at 2.39–2.94 Å", "host_atoms_that_moved_over_0.3_bonds": 0, "Lowdin_charge_e": 1.48, "moment_added_to_the_cell_muB": 0.0, "charge_correction_eV": 0.29, "atoms": ["Be 0.00 0.00 0.00", "As 2.25 0.80 0.00", "As 0.00 -2.39 0.00", "As -1.13 0.80 -1.95", "As -1.13 0.80 1.96", "Al 2.40 -1.70 0.00", "Al 1.20 1.70 -2.07", "Al -1.20 -1.70 -2.07", "Al 1.20 1.70 2.08", "Al -1.20 -1.69 2.08", "Al -2.40 1.70 0.00"]}}, "notes_on_the_results": {"doubts": ["Atoms over two bonds from the defect moved by up to 0.7 Å, so the core has shifted or been rebuilt, and the value holds for one defect in each 16 Å of line."]}, "run_times": ["r²SCAN relaxation of the host alone in the dipole's cell, with a search for lower electronic states, in our DFT code (576 atoms): 31 s on one H100.", "a search of a defect's sites and shapes, with the learned potential PET-MAD, 2 runs (576 atoms): 265 to 663 s each on 16 vCPUs (AMD EPYC, AMD EPYC 9755).", "r²SCAN relaxation of the defect in the dipole's cell, with a search for lower electronic states, in our DFT code, 47 runs (577 atoms): 28 to 153 s each on one H100.", "relaxations with a learned potential, and not DFT, 16 runs (577 atoms): 4 to 23 s each on one shared H100.", "r²SCAN relaxation of the host after the guest has left, in the dipole's cell, with a search for lower electronic states, in our DFT code, 8 runs (576 atoms): 34 to 54 s each on one H100.", "HSE06 single point of the defect in the dipole's cell, with a search for lower electronic states, in our DFT code, 6 runs (577 atoms): 48 to 56 s each on one H100.", "HSE06 single point of the host alone in the dipole's cell, with a search for lower electronic states, in our DFT code (576 atoms): 49 s on one H100.", "r²SCAN relaxation of carriers that the clean core traps, in the dipole's cell, with a search for lower electronic states, in our DFT code, 6 runs (576 atoms): 59 to 169 s each on one H100.", "HSE06 single point of carriers that the clean core traps, in the dipole's cell, with a search for lower electronic states, in our DFT code, 3 runs (576 atoms): 52 to 53 s each on one H100.", "dielectric-dependent r²SCAN hybrid single point of the defect in the dipole's cell, with a search for lower electronic states, in our DFT code (577 atoms): 70 s on one H100.", "dielectric-dependent r²SCAN hybrid single point of the host alone in the dipole's cell, with a search for lower electronic states, in our DFT code (576 atoms): 70 s on one H100.", "r²SCAN relaxation of the host alone in the perfect supercell, with a search for lower electronic states, in our DFT code (576 atoms): 24 s on one H100.", "r²SCAN relaxation of the defect in the perfect supercell, with a search for lower electronic states, in our DFT code, 18 runs (577 atoms): 28 to 121 s each on one H100.", "HSE06 single point of the defect in the perfect supercell, with a search for lower electronic states, in our DFT code, 4 runs (577 atoms): 50 to 57 s each on one H100.", "HSE06 single point of the host alone in the perfect supercell, with a search for lower electronic states, in our DFT code (576 atoms): 50 s on one H100.", "dielectric-dependent r²SCAN hybrid single point of the defect in the perfect supercell, with a search for lower electronic states, in our DFT code (577 atoms): 69 s on one H100.", "dielectric-dependent r²SCAN hybrid single point of the host alone in the perfect supercell, with a search for lower electronic states, in our DFT code (576 atoms): 72 s on one H100."]}